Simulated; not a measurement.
{"formula": "Mn2SnS4", "space_group": "P2/m", "property": "electric field gradients and quadrupole couplings", "method": {"name": "r²SCAN", "program": "dft", "known_error": "In our tests on 74 crystals, none a known magnet or with a U, 83 quadrupole couplings lay typically 10% from the measured ones, but small ones can be far off, and in four salts with nearly degenerate d orbitals Fe's Mössbauer splittings were mostly 1.6 to 3 times too large."}, "notes": ["The gradients are for atoms at rest. Vzz is the tensor's principal value of largest size. A coupling is the size of eQVzz/h, for the isotope's tabulated quadrupole moment Q (Stone, IAEA, INDC(NDS)-0833, 2021). A site's number counts its element's sites in the structure's order.", "Spin–orbit coupling is left out, which can move the gradients at and beside Sn. In our tests it moved some heavy elements' by next to nothing, and Bi's in Bi₂Se₃ by over half.", "The gradients are those of the magnetic state, whose order, uneven filling of the orbitals or slight distortion can give a site a gradient or an asymmetry that the structure's symmetry forbids. Where it makes a site's atoms differ, the largest is given. An NQR line leaves out the hyperfine field of that order, which would split it.", "The remaining notes are on the crystal's structure and ground state.", "Without a U, r²SCAN can turn an insulating sulfide or selenide with moments into a metal, as r²SCAN did GaV₄S₈ in our tests, though most such metals had no gap in HSE06 either.", "r²SCAN can give a metal moments that are too large, or that the real one lacks, and can choose the wrong order."], "caution": "Some of these results are doubtful; see the notes after them.", "values": {"sites": {"Mn1": {"Vzz_1e21_V_per_m2": 1.23, "asymmetry": 0.72, "Vzz_axis": "at 48° to its shortest bond (to S)", "isotope": "55Mn", "quadrupole_coupling_size_MHz": 9.84, "highest_NQR_line_MHz": 2.73}, "Mn2": {"Vzz_1e21_V_per_m2": -0.68, "asymmetry": 0.71, "Vzz_axis": "towards a neighbouring S", "isotope": "55Mn", "quadrupole_coupling_size_MHz": 5.46, "highest_NQR_line_MHz": 1.51}, "Sn": {"Vzz_1e21_V_per_m2": 2.59, "asymmetry": 0.68}, "S1": {"Vzz_1e21_V_per_m2": -6.91, "asymmetry": 0.78, "isotope": "33S", "quadrupole_coupling_size_MHz": 11.6, "highest_NQR_line_MHz": 6.36}, "S2": {"Vzz_1e21_V_per_m2": 2.0, "asymmetry": 0.24, "isotope": "33S", "quadrupole_coupling_size_MHz": 3.36, "highest_NQR_line_MHz": 1.7}}}, "structure": {"cell": {"a": 6.29, "b": 3.601, "c": 6.641, "beta": 108.09}, "sites": [["Mn", "1a", 0, 0, 0], ["Mn", "1e", 0.5, 0.5, 0], ["Sn", "1f", 0, 0.5, 0.5], ["S", "2m", 0.2648, 0, 0.7654], ["S", "2n", 0.2222, 0.5, 0.2028]], "relaxed_in": "r²SCAN", "starting_structure": "a calculated one from the Materials Project"}, "ground_state": {"method": "r²SCAN", "program": "dft", "energy_above_hull_meV_per_atom": 106, "magnetic_order": "ferromagnetic"}, "notes_on_the_results": {"notes": ["By Löwdin's projections, Mn1's d orbitals hold 5.32 electrons, and dxy + dx²−y² − (dxz + dyz)/2 − dz² is +0.09, with z along the axis of Vzz; Mn2's d orbitals hold 5.36 electrons, and dxy + dx²−y² − (dxz + dyz)/2 − dz² is +0.02, with z along the axis of Vzz. These counts move charge from anions to cations, so they compare only between sites with like neighbours, and to about 0.03 electron. A positive imbalance makes Vzz more positive, but uneven p orbitals, which aren't counted, often outweigh it.", "At Sn, S1 and S2, a coarser mesh of k-points may change the gradient by up to a quarter, or by 0.04 × 10²¹ V/m² where it is small.", "The remaining notes are on the crystal's structure and ground state.", "Another structure of this formula, one from the Materials Project in space group Cmmm, lies 86 meV per atom below the crystal."]}, "run_times": {"this_property": ["r²SCAN single point with electric field gradients, 2 runs (7 atoms, spin-polarised): 59 s (1,260 k-points) and 1.7 min (2,808 k-points) on 16 vCPUs (AMD EPYC).", "r²SCAN single point (7 atoms, 768 k-points, spin-polarised): 46 s on 16 vCPUs (AMD EPYC).", "Together these used 55 vCPU-minutes."]}}